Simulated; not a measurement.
{"formula": "Mg2TcO4", "space_group": "Imm2", "property": "relaxed structure and formation energy", "method": {"name": "r²SCAN", "program": "dft", "known_error": "On oxides and halides in our tests, it missed measured formation enthalpies by 0.07 eV per atom and volumes by 1% on average. Its competing phases and elements may have used any of our builds. Put on one zero, their energies agreed within 0.13 meV per atom in nine of ten, but about one magnetic run in fifty ended in another state."}, "notes": ["The hull is built from a list of measured and predicted phases of these elements, in the same method. Most of those were relaxed by a learned potential and then loosely by DFT, which in a few left the potential's cell as it was.", "In our tests the cohesive energies of 22 transition metals missed by 0.4 eV per atom on average, and a compound carries its elements' errors in proportion.", "The density takes Tc's mass number as 98.", "A label such as Mg1 counts that element's sites, in the structure's order.", "The formation energy is relative to hcp Mg, hcp Tc and O₂ molecules.", "Technetium has no stable isotope, so this crystal is radioactive.", "Its gap is called direct or indirect in the zone of the magnetic cell, which is twice as large as the crystal's primitive cell and folds its bands.", "r²SCAN can choose the wrong magnetic order, or give one to a crystal that really has none."], "caution": "Some of these results are doubtful; see the notes after them.", "structure": {"cell": {"a": 5.771, "b": 6.042, "c": 8.735}, "sites": [["Mg", "2a", 0, 0, 0], ["Mg", "2b", 0, 0.5, 0.2304], ["Mg", "4d", 0, 0.2446, 0.6015], ["Tc", "4c", 0.2741, 0, 0.3567], ["O", "4c", 0.244, 0, 0.5845], ["O", "4c", 0.2707, 0, 0.1286], ["O", "4d", 0, 0.223, 0.3617], ["O", "4d", 0, 0.2449, 0.8476]], "relaxed_in": "r²SCAN", "before_relaxation": {"source": "a calculated one from the Materials Project", "space_group": "Imma", "cell": {"a": 6.056, "b": 6.17, "c": 8.63}, "sites": [["Mg", "4c", 0.25, 0.25, 0.25], ["Mg", "4e", 0, 0.25, 0.6372], ["Tc", "4a", 0, 0, 0], ["O", "8h", 0, 0.0176, 0.2348], ["O", "8i", 0.2281, 0.25, 0.0032]]}}, "values": {"formation_energy_eV_per_atom": -2.419, "energy_above_hull_meV_per_atom": 0, "cohesive_energy_eV_per_atom": 5.43, "band_gap_eV": 1.73, "gap_is_direct": false, "least_direct_gap_eV": 1.89, "density_g_per_cm3": 4.59, "volume_Å3_per_atom": 10.88, "magnetic_order": "antiferromagnetic", "kind_of_order_is_decided_in_this_method": true, "net_moment_μB_per_formula_unit": 0.0, "dimensions_of_bonding": 3, "is_polar": true, "nearest_neighbours_Å": {"Mg–O": 1.92, "Tc–O": 1.99}, "neighbours": {"Mg1": "4 O (2 at 1.92 and 2 at 1.99 Å) [MgO₄ tetrahedron, angles 96 to 113°]", "Mg2": "4 O (2 at 1.95 and 2 at 2.03 Å) [MgO₄ tetrahedron, angles 98 to 112°]", "Mg3": "6 O (4 at 2.05, 1 at 2.10 and 1 at 2.15 Å) [MgO₆ octahedron, angles 81 to 99°]", "Tc": "6 O at 1.99 to 2.08 Å and 1 Tc at 2.61 Å [TcO₆ octahedron, angles 81 to 99°]", "O1 and O2": "3 Mg at 1.92 to 2.05 Å and 1 Tc at 1.99 to 2.00 Å", "O3 and O4": "2 Mg at 1.99 to 2.15 Å and 2 Tc at 2.02 to 2.08 Å"}, "shortest_distances_of_other_pairs_Å": {"Mg–Mg": 2.95, "Mg–Tc": 3.01}, "lowest_mixture_of_other_formulas": [{"formula": "MgO", "space_group": "Fm-3m", "share_of_atoms": 0.571, "formation_energy_eV_per_atom": -2.973, "structure_is_from": "the Materials Project"}, {"formula": "TcO2", "space_group": "P2_1/c", "share_of_atoms": 0.429, "formation_energy_eV_per_atom": -1.667, "structure_is_from": "the Materials Project"}], "energy_above_that_mixture_meV_per_atom": -6}, "notes_on_the_results": {"notes": ["DFT reaches this structure both by itself and after a learned potential has taken the relaxation's first steps. No distortion of lower symmetry was looked for, except any that an order of spins or orbitals brings, so the crystal may be unstable against one.", "The crystal's relaxation began in space group Imma with 14 atoms in the primitive cell, and didn't keep that symmetry.", "Through their 4 O, Mg1 and Mg2 each share corners with 6 Mg (Mg–O–Mg 117 to 132°) and 6 Tc. Through its 6 O, Mg3 shares edges with 2 Mg and 4 Tc, and corners with 6 Mg (Mg–O–Mg 117 to 132°). Through its 6 O, Tc shares edges with 4 Mg and 2 Tc, and corners with 6 Mg.", "No other structure of this formula was found to lie lower.", "The relaxed crystal is itself among the listed phases, one from our own calculations.", "Without a U, the gap in r²SCAN of a compound with moments on an open d shell can be several times too narrow."]}, "run_times": {"relaxation_and_ground_state": ["The learned potential PET-MAD, first guess at the structure, which DFT may not use (14 atoms): 19 s on 4 vCPUs (AMD EPYC).", "r²SCAN single point, 13 runs: from 8 s (14 atoms, 72 k-points, light settings) to 22 s (14 atoms, 5×5×5 k-mesh, spin-polarised, light settings) on 4 vCPUs (Intel Xeon), summing to 3.6 min.", "r²SCAN single point, 21 runs (spin-polarised): from 8 s (28 atoms, 64 k-points, light settings) to 74 s (28 atoms, 180 k-points) on 16 vCPUs (Intel Xeon), summing to 7.3 min.", "r²SCAN relaxation, 8 runs (spin-polarised): from 15 s (14 atoms, 5×5×5 k-mesh, 2 steps) to 1.7 min (28 atoms, 180 k-points, 5 steps) on 16 vCPUs (Intel Xeon), summing to 4.5 min.", "r²SCAN single point with band energies, 3 runs (28 atoms, 180 k-points, spin-polarised): from 40 s (bands at 10 k-points) to 89 s (bands at 78 k-points) on 16 vCPUs, summing to 2.9 min.", "Together these used 4.2 vCPU-hours."]}}